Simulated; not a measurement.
{"material": "Al₀.₂₅Ga₀.₇₅As₀.₅₆₂₅P₀.₁₈₇₅Sb₀.₂₅/Ge on Ge(110)", "family": "junctions between semiconductors of different families", "design": {"substrate": "Ge", "face": "110", "first": "Al0.25Ga0.75As0.5625P0.1875Sb0.25", "second": "Ge"}, "junction": "Al₀.₂₅Ga₀.₇₅As₀.₅₆₂₅P₀.₁₈₇₅Sb₀.₂₅/Ge on Ge(110)", "substrate": "Ge", "face": "110", "method": "VASP. Each layer is strained to the substrate's lattice and relaxed in r²SCAN+rVV10. Its band edges are HSE06's, plus the shift that spin–orbit coupling gives the valence edge in r²SCAN. A superlattice of the two, relaxed in r²SCAN, lines them up. An alloy's conduction edge is the centre of its lowest unfolded valley. Its valence edge comes from the centre of its cell's three top levels, split again by the standard three-band formula, with its parents' calculated splitting under this strain and the cell's own strength of spin–orbit coupling.", "check_against_measurements": {"summary": "Against 14 measured junctions between families, the barrier for holes missed by 0.38 eV on average and by up to 0.75. Ten have germanium or its tin alloy as one side, six of them from one laboratory, and all ten steps came out too large in size. Only two join a III–V to a II–VI, and both came out about 0.2 eV too small. The other two, with silicon and copper chloride, came out 0.6 eV too small, and silicon-rich layers were left out of these rules after that was seen. Ten were measured on (001), where the offset depends on the interface's make-up, and all were calculated on (110). Barriers for electrons missed by 0.34 on average, their changes were no better than predicting none, and the gaps weren't scored.", "properties": {"barrier for holes": {"bar": "missed, with values 0.38 eV off on average against a bar of 0.34, though its error in a change is 0.17 where predicting no change has 0.49", "least_change_taken_as_resolved": "0.65 eV"}}, "failed": {"barrier for electrons": "an error in a change of 0.34 eV, against a bar of 0.17 and 0.33 for predicting no change"}}, "limits": "The atoms are at rest and the interfaces abrupt. Each layer is taken as coherent and uniform, whether or not it could be grown so. This method's gaps are mostly too small, by up to about 0.3 eV in cubic III–V compounds, 0.5 in cubic II–VI ones and 0.9 in ZnO, so it can close a narrow gap that is really open. Real interfaces between families mix and dope each other, which is left out. Against the centre of the top levels in cells of 256 atoms, in r²SCAN without spin–orbit coupling, an alloy's valence edge was mostly within 0.04 eV, but up to 0.12 too low in alloys of very unlike anions, whose highest, partly localised level lay up to 0.18 above it. The small cell also mixes the valleys, so the conduction edge can lie 0.3 eV above the cell's lowest level, and is then uncertain by about 0.1.", "definition": "A barrier is the step in energy that a carrier meets in passing from the first layer into the second, as the mean of the superlattice's two interfaces. For electrons it is the second layer's conduction edge less the first's, and for holes the first layer's valence edge less the second's.", "barriers_eV": {"HSE06": {"electrons": -0.244, "holes": -0.443}, "HSE06 with spin–orbit coupling": {"electrons": -0.244, "holes": -0.419}}, "alignment_as_calculated": "of type I, with both carriers in the second layer, though its smaller barrier is near enough to zero for the method's error to change the type", "first_layer": {"material": "Al0.25Ga0.75As0.5625P0.1875Sb0.25", "cell": "one special quasirandom structure of 32 atoms", "unstrained_a_by_Vegards_law_A": 5.732, "mean_strain_in_plane_percent": -1.43, "strain_along_growth_axis_percent": 0.87, "mean_tensile_stress_in_plane_GPa": -2.3, "mean_bond_lengths_A": {"Al–As": 2.445, "Al–P": 2.386, "Al–Sb": 2.591, "Ga–As": 2.447, "Ga–P": 2.383, "Ga–Sb": 2.577}, "band_gap_eV": {"HSE06": 1.498, "HSE06 with spin–orbit coupling": 1.379}, "HSE06_valleys_above_conduction_edge_eV": {"L": [0.29, 0.32, 0.0, 0.08], "X": [0.2, 0.19, 0.0], "Δ": [0.21, 0.19, 0.02], "Γ": [0.09]}, "splitting_of_top_two_valence_bands_from_its_parents_under_this_strain_eV": 0.104, "small_cells_own_highest_level_above_the_valence_edge_eV": 0.005, "structure_before_relaxing": {"cell_A": [[7.99, 0.0, 0.0], [0.0, 11.3, 0.0], [0.0, 0.0, 8.177]], "symbols": ["Ga", "As", "Al", "As", "Ga", "As", "Al", "As", "Ga", "As", "Ga", "As", "Ga", "As", "Al", "P", "Ga", "Sb", "Ga", "As", "Al", "Sb", "Ga", "P", "Ga", "Sb", "Ga", "Sb", "Ga", "As", "Ga", "P"], "positions_A": [[0.0, 0.0, 1.022], [0.0, 1.412, 3.066], [1.998, 2.825, 3.066], [1.998, 4.238, 1.022], [0.0, 0.0, 5.11], [0.0, 1.412, 7.155], [1.998, 2.825, 7.155], [1.998, 4.238, 5.11], [0.0, 5.65, 1.022], [0.0, 7.062, 3.066], [1.998, 8.475, 3.066], [1.998, 9.888, 1.022], [0.0, 5.65, 5.11], [0.0, 7.062, 7.155], [1.998, 8.475, 7.155], [1.998, 9.888, 5.11], [3.995, 0.0, 1.022], [3.995, 1.412, 3.066], [5.993, 2.825, 3.066], [5.993, 4.238, 1.022], [3.995, 0.0, 5.11], [3.995, 1.412, 7.155], [5.993, 2.825, 7.155], [5.993, 4.238, 5.11], [3.995, 5.65, 1.022], [3.995, 7.062, 3.066], [5.993, 8.475, 3.066], [5.993, 9.888, 1.022], [3.995, 5.65, 5.11], [3.995, 7.062, 7.155], [5.993, 8.475, 7.155], [5.993, 9.888, 5.11]]}, "structure_after_relaxing": {"cell_A": [[7.99, 0.0, 0.0], [0.0, 11.3, 0.0], [0.0, 0.0, 8.177]], "symbols": ["Ga", "As", "Al", "As", "Ga", "As", "Al", "As", "Ga", "As", "Ga", "As", "Ga", "As", "Al", "P", "Ga", "Sb", "Ga", "As", "Al", "Sb", "Ga", "P", "Ga", "Sb", "Ga", "Sb", "Ga", "As", "Ga", "P"], "positions_A": [[0.058, 0.126, 1.014], [0.013, 1.422, 3.108], [1.901, 2.937, 3.084], [1.952, 4.268, 1.007], [0.005, -0.037, 5.129], [0.017, 1.416, 7.118], [1.89, 2.919, 7.137], [1.957, 4.258, 5.124], [-0.009, 5.729, 1.018], [0.01, 7.036, 3.104], [1.894, 8.555, 3.121], [1.922, 9.849, 1.008], [-0.029, 5.649, 5.117], [0.011, 7.038, 7.119], [1.972, 8.483, 7.094], [1.943, 9.846, 5.123], [3.889, -0.053, 1.027], [3.989, 1.415, 3.119], [6.083, 2.928, 3.119], [6.042, 4.25, 1.005], [4.0, -0.252, 5.112], [3.991, 1.413, 7.107], [6.103, 2.908, 7.101], [6.047, 4.249, 5.126], [4.008, 5.617, 0.921], [3.995, 7.045, 3.091], [6.106, 8.502, 3.213], [6.024, 9.848, 1.013], [4.042, 5.531, 5.184], [3.987, 7.042, 7.101], [6.015, 8.414, 7.028], [6.054, 9.846, 5.138]]}}, "second_layer": {"material": "Ge", "cell": "four atoms", "unstrained_a_by_Vegards_law_A": 5.65, "mean_strain_in_plane_percent": 0.0, "strain_along_growth_axis_percent": -0.0, "mean_tensile_stress_in_plane_GPa": -0.1, "mean_bond_lengths_A": {"Ge–Ge": 2.447}, "band_gap_eV": {"HSE06": 0.812, "HSE06 with spin–orbit coupling": 0.716}, "HSE06_valleys_above_conduction_edge_eV": {"L": [-0.0, -0.0, 0.0, 0.0], "Γ": [0.09], "Δ": [0.24, 0.24, 0.24], "X": [0.44, 0.44, 0.44]}, "r2SCAN_splitting_of_top_two_valence_bands_eV": 0.0, "structure_before_relaxing": {"cell_A": [[3.995, 0.0, 0.0], [0.0, 5.65, 0.0], [0.0, 0.0, 3.995]], "symbols": ["Ge", "Ge", "Ge", "Ge"], "positions_A": [[0.0, 0.0, 0.999], [0.0, 1.412, 2.996], [1.998, 2.825, 2.996], [1.998, 4.238, 0.999]]}, "structure_after_relaxing": {"cell_A": [[3.995, 0.0, 0.0], [0.0, 5.65, 0.0], [0.0, 0.0, 3.995]], "symbols": ["Ge", "Ge", "Ge", "Ge"], "positions_A": [[0.0, 0.0, 0.999], [0.0, 1.412, 2.996], [1.998, 2.825, 2.996], [1.998, 4.238, 0.999]]}}, "superlattice_before_relaxing": {"cell_A": [[7.99, 0.0, 0.0], [0.0, 11.3, 0.0], [0.0, 0.0, 32.334]], "symbols": ["Ga", "As", "Al", "As", "Ga", "As", "Al", "As", "Ga", "As", "Ga", "As", "Ga", "As", "Al", "P", "Ga", "Sb", "Ga", "As", "Al", "Sb", "Ga", "P", "Ga", "Sb", "Ga", "Sb", "Ga", "As", "Ga", "P", "Ga", "As", "Al", "As", "Ga", "As", "Al", "As", "Ga", "As", "Ga", "As", "Ga", "As", "Al", "P", "Ga", "Sb", "Ga", "As", "Al", "Sb", "Ga", "P", "Ga", "Sb", "Ga", "Sb", "Ga", "As", "Ga", "P", "Ge", "Ge", "Ge", "Ge", "Ge", "Ge", "Ge", "Ge", "Ge", "Ge", "Ge", "Ge", "Ge", "Ge", "Ge", "Ge", "Ge", "Ge", "Ge", "Ge", "Ge", "Ge", "Ge", "Ge", "Ge", "Ge", "Ge", "Ge", "Ge", "Ge", "Ge", "Ge", "Ge", "Ge", "Ge", "Ge", "Ge", "Ge", "Ge", "Ge", "Ge", "Ge", "Ge", "Ge", "Ge", "Ge", "Ge", "Ge", "Ge", "Ge", "Ge", "Ge", "Ge", "Ge", "Ge", "Ge", "Ge", "Ge", "Ge", "Ge", "Ge", "Ge", "Ge", "Ge"], "positions_A": [[0.058, 0.126, 1.014], [0.013, 1.422, 3.108], [1.901, 2.937, 3.084], [1.952, 4.268, 1.007], [0.005, 11.263, 5.129], [0.017, 1.416, 7.118], [1.89, 2.919, 7.137], [1.957, 4.258, 5.124], [7.981, 5.729, 1.018], [0.01, 7.036, 3.104], [1.894, 8.555, 3.121], [1.922, 9.849, 1.008], [7.961, 5.649, 5.117], [0.011, 7.038, 7.119], [1.972, 8.483, 7.094], [1.943, 9.846, 5.123], [3.889, 11.247, 1.027], [3.989, 1.415, 3.119], [6.083, 2.928, 3.119], [6.042, 4.25, 1.005], [4.0, 11.048, 5.112], [3.991, 1.413, 7.107], [6.103, 2.908, 7.101], [6.047, 4.249, 5.126], [4.008, 5.617, 0.921], [3.995, 7.045, 3.091], [6.106, 8.502, 3.213], [6.024, 9.848, 1.013], [4.042, 5.531, 5.184], [3.987, 7.042, 7.101], [6.015, 8.414, 7.028], [6.054, 9.846, 5.138], [0.058, 0.126, 9.191], [0.013, 1.422, 11.285], [1.901, 2.937, 11.261], [1.952, 4.268, 9.184], [0.005, 11.263, 13.306], [0.017, 1.416, 15.295], [1.89, 2.919, 15.314], [1.957, 4.258, 13.301], [7.981, 5.729, 9.195], [0.01, 7.036, 11.281], [1.894, 8.555, 11.298], [1.922, 9.849, 9.185], [7.961, 5.649, 13.294], [0.011, 7.038, 15.296], [1.972, 8.483, 15.271], [1.943, 9.846, 13.3], [3.889, 11.247, 9.204], [3.989, 1.415, 11.296], [6.083, 2.928, 11.296], [6.042, 4.25, 9.182], [4.0, 11.048, 13.288], [3.991, 1.413, 15.284], [6.103, 2.908, 15.278], [6.047, 4.249, 13.303], [4.008, 5.617, 9.098], [3.995, 7.045, 11.268], [6.106, 8.502, 11.39], [6.024, 9.848, 9.19], [4.042, 5.531, 13.361], [3.987, 7.042, 15.278], [6.015, 8.414, 15.205], [6.054, 9.846, 13.315], [7.99, 0.0, 17.353], [7.99, 1.412, 19.35], [1.998, 2.825, 19.35], [1.998, 4.238, 17.353], [7.99, 0.0, 21.348], [7.99, 1.412, 23.345], [1.998, 2.825, 23.345], [1.998, 4.238, 21.348], [7.99, 0.0, 25.343], [7.99, 1.412, 27.341], [1.998, 2.825, 27.341], [1.998, 4.238, 25.343], [7.99, 0.0, 29.338], [7.99, 1.412, 31.336], [1.998, 2.825, 31.336], [1.998, 4.238, 29.338], [7.99, 5.65, 17.353], [7.99, 7.062, 19.35], [1.998, 8.475, 19.35], [1.998, 9.888, 17.353], [7.99, 5.65, 21.348], [7.99, 7.062, 23.345], [1.998, 8.475, 23.345], [1.998, 9.888, 21.348], [7.99, 5.65, 25.343], [7.99, 7.062, 27.341], [1.998, 8.475, 27.341], [1.998, 9.888, 25.343], [7.99, 5.65, 29.338], [7.99, 7.062, 31.336], [1.998, 8.475, 31.336], [1.998, 9.888, 29.338], [3.995, 0.0, 17.353], [3.995, 1.412, 19.35], [5.993, 2.825, 19.35], [5.993, 4.238, 17.353], [3.995, 0.0, 21.348], [3.995, 1.412, 23.345], [5.993, 2.825, 23.345], [5.993, 4.238, 21.348], [3.995, 0.0, 25.343], [3.995, 1.412, 27.341], [5.993, 2.825, 27.341], [5.993, 4.238, 25.343], [3.995, 0.0, 29.338], [3.995, 1.412, 31.336], [5.993, 2.825, 31.336], [5.993, 4.238, 29.338], [3.995, 5.65, 17.353], [3.995, 7.062, 19.35], [5.993, 8.475, 19.35], [5.993, 9.888, 17.353], [3.995, 5.65, 21.348], [3.995, 7.062, 23.345], [5.993, 8.475, 23.345], [5.993, 9.888, 21.348], [3.995, 5.65, 25.343], [3.995, 7.062, 27.341], [5.993, 8.475, 27.341], [5.993, 9.888, 25.343], [3.995, 5.65, 29.338], [3.995, 7.062, 31.336], [5.993, 8.475, 31.336], [5.993, 9.888, 29.338]]}, "superlattice_after_relaxing": {"cell_A": [[7.99, 0.0, 0.0], [0.0, 11.3, 0.0], [0.0, 0.0, 32.334]], "symbols": ["Ga", "As", "Al", "As", "Ga", "As", "Al", "As", "Ga", "As", "Ga", "As", "Ga", "As", "Al", "P", "Ga", "Sb", "Ga", "As", "Al", "Sb", "Ga", "P", "Ga", "Sb", "Ga", "Sb", "Ga", "As", "Ga", "P", "Ga", "As", "Al", "As", "Ga", "As", "Al", "As", "Ga", "As", "Ga", "As", "Ga", "As", "Al", "P", "Ga", "Sb", "Ga", "As", "Al", "Sb", "Ga", "P", "Ga", "Sb", "Ga", "Sb", "Ga", "As", "Ga", "P", "Ge", "Ge", "Ge", "Ge", "Ge", "Ge", "Ge", "Ge", "Ge", "Ge", "Ge", "Ge", "Ge", "Ge", "Ge", "Ge", "Ge", "Ge", "Ge", "Ge", "Ge", "Ge", "Ge", "Ge", "Ge", "Ge", "Ge", "Ge", "Ge", "Ge", "Ge", "Ge", "Ge", "Ge", "Ge", "Ge", "Ge", "Ge", "Ge", "Ge", "Ge", "Ge", "Ge", "Ge", "Ge", "Ge", "Ge", "Ge", "Ge", "Ge", "Ge", "Ge", "Ge", "Ge", "Ge", "Ge", "Ge", "Ge", "Ge", "Ge", "Ge", "Ge", "Ge", "Ge"], "positions_A": [[0.079, 0.121, 1.021], [0.007, 1.335, 3.161], [1.901, 2.835, 3.113], [1.963, 4.199, 1.047], [0.002, 11.178, 5.164], [0.015, 1.342, 7.138], [1.888, 2.844, 7.139], [1.952, 4.192, 5.13], [7.984, 5.674, 1.003], [0.007, 6.962, 3.112], [1.902, 8.474, 3.153], [1.949, 9.852, 1.084], [7.954, 5.587, 5.134], [0.007, 6.971, 7.138], [1.972, 8.407, 7.109], [1.942, 9.768, 5.147], [3.888, 11.295, 0.89], [3.99, 1.319, 3.101], [6.078, 2.837, 3.175], [6.025, 4.192, 1.09], [3.996, 10.966, 5.111], [3.988, 1.335, 7.11], [6.099, 2.831, 7.111], [6.043, 4.183, 5.153], [3.999, 5.564, 0.931], [3.997, 6.965, 3.119], [6.099, 8.435, 3.215], [6.016, 9.863, 1.044], [4.038, 5.462, 5.216], [3.982, 6.969, 7.132], [6.008, 8.342, 7.047], [6.049, 9.766, 5.153], [0.057, 0.051, 9.204], [0.014, 1.357, 11.287], [1.897, 2.878, 11.26], [1.949, 4.194, 9.182], [-0.002, 11.183, 13.291], [-0.013, 1.331, 15.285], [1.89, 2.826, 15.315], [1.949, 4.184, 13.309], [7.976, 5.65, 9.202], [0.012, 6.958, 11.288], [1.892, 8.478, 11.271], [1.924, 9.782, 9.179], [7.948, 5.587, 13.315], [-0.013, 7.03, 15.304], [1.991, 8.441, 15.234], [1.938, 9.77, 13.254], [3.887, 11.182, 9.225], [3.983, 1.353, 11.327], [6.082, 2.857, 11.276], [6.036, 4.176, 9.178], [4.0, 10.952, 13.3], [4.014, 1.33, 15.299], [6.094, 2.885, 15.26], [6.05, 4.172, 13.267], [4.004, 5.541, 9.123], [3.989, 6.965, 11.297], [6.103, 8.416, 11.404], [6.02, 9.777, 9.211], [4.048, 5.448, 13.394], [4.013, 7.018, 15.283], [6.005, 8.481, 15.323], [6.055, 9.767, 13.32], [7.996, 0.005, 17.363], [7.997, 1.5, 19.311], [2.002, 2.92, 19.324], [1.986, 4.283, 17.289], [7.994, 0.082, 21.317], [7.994, 1.492, 23.324], [2.001, 2.904, 23.342], [2.004, 4.304, 21.339], [7.991, 0.079, 25.326], [7.986, 1.478, 27.337], [1.998, 2.885, 27.334], [1.997, 4.315, 25.342], [7.989, 0.078, 29.35], [8.014, 1.48, 31.357], [1.99, 2.899, 31.286], [2.003, 4.328, 29.308], [7.996, 5.705, 17.384], [7.997, 7.146, 19.355], [1.995, 8.556, 19.329], [1.999, 9.874, 17.268], [7.996, 5.711, 21.334], [7.994, 7.135, 23.326], [1.999, 8.553, 23.336], [2.004, 9.968, 21.333], [7.993, 5.733, 25.333], [7.986, 7.145, 27.331], [1.997, 8.555, 27.358], [1.997, 9.962, 25.346], [7.996, 5.718, 29.316], [8.003, 7.063, 31.343], [1.985, 8.5, 31.347], [2.003, 9.972, 29.371], [3.998, -0.043, 17.497], [3.997, 1.5, 19.373], [5.997, 2.912, 19.303], [6.013, 4.286, 17.264], [3.999, 0.087, 21.36], [3.997, 1.493, 23.35], [5.996, 2.905, 23.34], [5.995, 4.305, 21.325], [3.998, 0.071, 25.33], [4.0, 1.481, 27.317], [5.992, 2.901, 27.359], [5.997, 4.317, 25.348], [3.995, 0.096, 29.321], [3.969, 1.473, 31.33], [5.998, 2.852, 31.35], [5.984, 4.322, 29.369], [3.998, 5.685, 17.353], [3.998, 7.145, 19.324], [6.005, 8.544, 19.351], [6.002, 9.886, 17.322], [3.998, 5.721, 21.317], [3.998, 7.137, 23.316], [5.997, 8.551, 23.327], [5.995, 9.97, 21.336], [3.996, 5.729, 25.319], [4.0, 7.15, 27.309], [5.995, 8.565, 27.321], [5.997, 9.965, 25.321], [3.986, 5.74, 29.298], [3.976, 7.057, 31.344], [5.997, 8.418, 31.22], [5.986, 9.967, 29.327]]}, "run_times": ["r²SCAN+rVV10 relaxation of a strained layer in VASP, 2 runs (4 to 32 atoms): 65 to 1,198 s each on 16 vCPUs (AMD EPYC, Intel Xeon).", "r²SCAN and HSE06 levels of a strained layer in VASP, 2 runs (4 to 32 atoms): 246 to 1,672 s each on 16 vCPUs (AMD EPYC, Intel Xeon).", "r²SCAN levels of a strained layer, without and with spin–orbit coupling, in VASP, 2 runs (4 to 32 atoms): 62 to 627 s each on 16 vCPUs (Intel Xeon).", "r²SCAN relaxation of the superlattice in VASP (128 atoms): 1,758 s on 60 vCPUs (Intel Xeon)."]}